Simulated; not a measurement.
{"formula": "CuCoCrF6", "space_group": "P-31c", "property": "band gap and magnetic moments under pressure", "method": {"name": "r²SCAN+U (U = 2.3 eV on Co and 1 eV on Cr), from cells of slightly less and more volume with the shape and atoms relaxed, at 0 K", "program": "dft", "known_error": "In our tests of r²SCAN on nine mostly stiff crystals without moments, the gap's dE/d ln V was on average 1.0 eV from the measured one and its dE/dP 7 meV per GPa, though a soft crystal's error per GPa can be many times that, and those tests say nothing of a magnet's slopes."}, "notes": ["The remaining notes are on the crystal's structure and ground state.", "In our tests on five chlorides and bromides, the gap in r²SCAN with a U was up to 1.5 eV too narrow. We have tested no fluoride, whose gap may be several eV too narrow.", "r²SCAN+U can choose the wrong magnetic order, or give one to a crystal that really has none."], "caution": "The crystal's structure or ground state is in some doubt; see the notes after the results.", "values": {"gap_slope_with_pressure_meV_per_GPa": -18.5, "gap_slope_with_log_volume_eV": 1.22, "least_direct_gap_slope_with_log_volume_eV": 1.14, "log_moment_slope_with_log_volume": -0.05, "hydrostatic_bulk_modulus_GPa": 66.3}, "structure": {"cell": {"a": 5.225, "c": 9.051}, "sites": [["Cu", "2b", 0, 0, 0], ["Co", "2c", "1/3", "2/3", 0.25], ["Cr", "2d", "2/3", "1/3", 0.25], ["F", "12i", 0.017, 0.3584, 0.6353]], "relaxed_in": "r²SCAN+U (U = 2.3 eV on Co and 1 eV on Cr)", "starting_structure": "a calculated one from the Alexandria database"}, "ground_state": {"method": "r²SCAN+U", "program": "dft", "energy_above_hull_meV_per_atom": 111, "band_gap_eV": 0.83, "magnetic_order": "ferromagnetic", "kind_of_order_is_decided_in_this_method": false}, "notes_on_the_results": {"notes": ["With 2% less and more volume (steps of 0.02 in ln V), and the shape and atoms relaxed, in the same magnetic order, the pressure changes by +1.40 and −1.25 GPa, which is a bulk modulus of 66.3 GPa. Each 1% of volume changes a by 0.12% and c by 0.76%.", "The r²SCAN+U gap changes by −21 meV when squeezed and by +28 meV when stretched, so dE/d ln V is 1.22 eV and dE/dP is −18.5 meV per GPa.", "The least direct gap changes by −19 meV when squeezed and by +26 meV when stretched, so its dE/d ln V is 1.14 eV and its dE/dP is −17.1 meV per GPa.", "The integral of the spin density's size, which is 0.69 μB per atom, changes by +0.09% when squeezed and by −0.13% when stretched, so d ln m/d ln V is −0.05. The net moment doesn't change.", "The remaining notes are on the crystal's structure and ground state.", "The magnetic order is undecided, since the lowest states are too close to rank with confidence.", "The gap depends on the order: in r²SCAN+U and on the same k-points, another state, with opposed spins and no net moment, has a gap that is 0.09 eV wider."]}, "run_times": {"this_property": ["r²SCAN+U relaxation in a fixed cell, 5 runs (18 atoms, 196 k-points, spin-polarised): from 18 s (1 step) to 46 s (4 steps) on 16 vCPUs (Intel Xeon), summing to 2.7 min.", "r²SCAN+U single point with band energies, 3 runs (18 atoms, 196 k-points, bands at 28 k-points, spin-polarised): 21 to 26 s each on 16 vCPUs (Intel Xeon), summing to 72 s.", "Together these used 62 vCPU-minutes."]}}